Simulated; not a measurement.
{"what": "Decomposition of BH2N(CH3)2 in the gas", "formula": "BC2H8N", "about": "The first step by which one uncharged molecule falls into two, in the gas, which competes with atomic layer deposition. Routes of several steps, chains of radicals, reactions between molecules and those on surfaces weren't searched, and any of them can be far faster. The molecule is a precursor, a co-reactant or a possible by-product of a cycle that deposits a conductor, and may never have been made. Formulas show which atoms are joined, and no multiple bonds.", "method": {"program": "The DFT code, in Gaussian basis sets, with all electrons and scalar relativity (X2C), but for the values that are marked as in plane waves.", "search": "The learned potential OrbMol-v2 searched each species' shapes, conformers and spins. It also ranked the breaking of every bond outside a ring, and the usual eliminations, in which an atom or group moves through a ring of up to six to another that then leaves. It sought the saddles of up to six with low products. DFT followed the loss of each ligand from a metal, and what the potential found likeliest of the rest. Retro-ene steps, those that break two bonds of a ring, and most within one alkyl group weren't searched.", "structures": "The lowest few forms of each low spin, and the saddles, were relaxed in PBE0-D3(BJ), which also gave the harmonic vibrations. That used x2c-TZVPPall on C and H, and the energies' basis on other atoms.", "energies": "Single points on those structures, each with a search for lower electronic states, in x2c-TZVPPall (quadruple zeta from K on) with added diffuse functions, and with no counterpoise correction. Open shells are unrestricted, and so is a singlet where that lowers it. Each species has the spin that is lowest in ωB97M-V, which is the main method, and a saddle has the molecule's. ωB97M(2) is a double hybrid, which can fail badly for a partly filled d shell.", "CCSD(T)": "On restricted Hartree–Fock orbitals, in x2c-TZVPPall, plus MP2's change on going to x2c-QZVPPall with added diffuse functions. Hf to Hg instead have cc-pwCVTZ-PP and cc-pwCVQZ-PP, with core potentials. The valence is correlated, with any shells just under it. It isn't extrapolated to a complete basis.", "plane_waves": "Four functionals that are used on metals' surfaces are shown for comparison, and enter no rate. They are PAW single points on the same structures and spins, with 10 Å or more between periodic images, and cutoffs centred on 510 or 570 eV. RPBE has no dispersion, and optB88-vdW is close kin to rev-vdW-DF2, so their agreement shows little.", "thermal_terms": "An ideal gas of rigid rotors with unscaled harmonic vibrations, in one conformer. The entropy of modes under about 100 cm⁻¹ is damped by Grimme's formula. All the methods share these terms, and the spin–orbit shift.", "charges_and_bond_orders": "Intrinsic charges come from the DFT code's own form of intrinsic atomic orbitals, and bond orders are Wiberg–Mayer indices in similar orbitals.", "rates": "A channel with a saddle has transition-state theory's rate, with no tunnelling. One without is a rough ceiling, as no path was calculated: the equilibrium constant, times the rate at which its products would rejoin at every collision of hard spheres 5 Å across. That ceiling and kT/h cap every channel. A barrier to rejoining, a change of spin or the need to line up can make the real rate lower by powers of ten. Each is then slowed to 100 Pa of N2 by Lindemann and Hinshelwood's formula, with strong collisions and harmonic states. They're forward rates alone, and an error of 10 kJ/mol changes one 8-fold at 300 °C. The shared entropies' error can be tenfold too, and isn't in the spread."}, "check_against_measurements": "On 36 measured main-group bond enthalpies (nearly all to H, halogens or alkyls, and none of them to Ga or In), ωB97M-V is off by a mean of 10 kJ/mol (3.1%), and passes the marks that were set beforehand. A check on 9 measured activation energies (of β-hydride elimination from alkyls of B, Al and Ga, and of the decay of SiH4, Si2H6 and GeH4) missed its marks, as only 5 gave a saddle in PBE0. With ωB97M-V added for such saddles, 9 of the same cases give one, and ωB97M-V is off by a mean of 10 kJ/mol (6.3%), and most on Si2H6, whose saddle lies under its products. Its changes between like molecules are 83% off, and too few are clear for a verdict. Those had too few cases like this molecule's fastest channel to check it. Against 5 measured rates of silanes' and aluminium alkyls' eliminations at high pressure, the rates were off by a mean factor of 18.1 in ωB97M-V, 19.8 in PBE0-D3(BJ) and 86.0 in r²SCAN-D4. As free-energy barriers, in ωB97M-V, 8 differences between them of over 0.2 eV (0.68 on average) were 29% off, and 100% had the right sign. So ωB97M-V missed our pass mark (tenfold, with differences under 50% off and 85% right in sign). No transition metal's rate was checked, nor the slowing at low pressure.", "searched": {"starts_of_the_molecule": 24, "channels_ranked_by_the_learned_potential": 7, "saddles_sought": 2, "saddles_that_it_found": 1}, "doubts": ["Some of these results are doubtful; see the notes after them."], "channels": [{"reaction": "BH2N(CH3)2 → BH2NCH3 + CH3", "how": "a covalent bond breaks", "products_less_the_molecule": {"enthalpy_at_298_K_kJ_per_mol": {"ωB97M-V": 372.9, "PBE0-D3(BJ)": 357.8, "r²SCAN-D4": 327.3, "ωB97M(2)": 383.1, "CCSD(T)": 376.7}, "agreement": "They agree on its sign, and span 56 kJ/mol, or 15% of ωB97M-V's.", "the_same_in_plane_waves": {"rev-vdW-DF2": 353.0, "r²SCAN+rVV10": 330.0, "optB88-vdW": 345.7, "RPBE": 314.2}, "PBE0-D3(BJ)_entropy_at_298_K_and_1_bar_J_per_mol_K": 193}, "ceiling_on_the_forward_rate_at_300_°C": {"log10_per_s_in_100_Pa_of_N2": {"ωB97M-V": -13.8, "PBE0-D3(BJ)": -12.5, "r²SCAN-D4": -9.7, "ωB97M(2)": -14.7, "CCSD(T)": -14.2}, "in_ωB97M-V": {"at_high_pressure": {"log10_per_s": -13.8, "Arrhenius_energy_kJ_per_mol": 373, "log10_of_the_prefactor_per_s": 20.2}, "log10_of_the_share_of_10_Pa_of_this_reactant_that_this_step_alone_would_split_at_equilibrium": -9.9}}}, {"reaction": "BH2N(CH3)2 → BH2N(CH2)(CH3) + H", "how": "a covalent bond breaks", "products_less_the_molecule": {"enthalpy_at_298_K_kJ_per_mol": {"ωB97M-V": 390.8, "PBE0-D3(BJ)": 375.9, "r²SCAN-D4": 369.0, "ωB97M(2)": 395.0, "CCSD(T)": 393.8}, "agreement": "They agree on its sign, and span 26 kJ/mol, or 7% of ωB97M-V's.", "the_same_in_plane_waves": {"rev-vdW-DF2": 382.3, "r²SCAN+rVV10": 369.1, "optB88-vdW": 379.2, "RPBE": 361.0}, "PBE0-D3(BJ)_entropy_at_298_K_and_1_bar_J_per_mol_K": 127}, "ceiling_on_the_forward_rate_at_300_°C": {"log10_per_s_in_100_Pa_of_N2": {"ωB97M-V": -18.3, "PBE0-D3(BJ)": -16.9, "r²SCAN-D4": -16.3, "ωB97M(2)": -18.6, "CCSD(T)": -18.5}, "in_ωB97M-V": {"at_high_pressure": {"log10_per_s": -18.3, "Arrhenius_energy_kJ_per_mol": 394, "log10_of_the_prefactor_per_s": 17.7}, "log10_of_the_share_of_10_Pa_of_this_reactant_that_this_step_alone_would_split_at_equilibrium": -12.4}}}, {"reaction": "BH2N(CH3)2 → BN(CH3)2 + H2", "how": "H and H join and leave the same B", "products_less_the_molecule": {"enthalpy_at_298_K_kJ_per_mol": {"ωB97M-V": 302.8, "PBE0-D3(BJ)": 322.0, "r²SCAN-D4": 317.7, "ωB97M(2)": 309.8, "CCSD(T)": 297.6}, "agreement": "They agree on its sign, and span 24 kJ/mol, or 8% of ωB97M-V's.", "the_same_in_plane_waves": {"rev-vdW-DF2": 303.1, "r²SCAN+rVV10": 317.8, "optB88-vdW": 302.4, "RPBE": 292.8}, "PBE0-D3(BJ)_entropy_at_298_K_and_1_bar_J_per_mol_K": 130}, "saddle": {"notes": "It's the lowest of 24 tries with the learned potential, refined in PBE0-D3(BJ). It was followed downhill to both sides in PBE0-D3(BJ).", "over_the_molecule": {"enthalpy_at_298_K_kJ_per_mol": {"ωB97M-V": 381.1, "PBE0-D3(BJ)": 373.2, "r²SCAN-D4": 367.2, "ωB97M(2)": 389.5, "CCSD(T)": 377.9}, "agreement": "They agree on its sign, and span 22 kJ/mol, or 6% of ωB97M-V's.", "the_same_in_plane_waves": {"rev-vdW-DF2": 354.4, "r²SCAN+rVV10": 367.1, "optB88-vdW": 359.7, "RPBE": 352.5}, "PBE0-D3(BJ)_entropy_at_298_K_and_1_bar_J_per_mol_K": 11}, "in_PBE0-D3(BJ)": {"imaginary_wavenumber_cm⁻¹": 814, "breaking": [{"bond": "B–H", "length_Å": 1.672, "PBE0_order": 0.61}, {"bond": "B–H", "length_Å": 1.308, "PBE0_order": 0.6}], "forming": [{"bond": "H–H", "length_Å": 0.926, "PBE0_order": 0.36}], "atoms_Å": "B 0.000 0.000 0.000; H -0.933 -0.876 1.076; H -0.129 -1.110 0.679; N -0.853 1.085 -0.027; C -2.109 1.347 0.649; H -2.379 0.503 1.278; H -2.027 2.245 1.271; H -2.906 1.520 -0.081; C -0.457 2.197 -0.881; H -1.219 2.381 -1.644; H -0.338 3.108 -0.287; H 0.486 1.965 -1.370"}}, "forward_rate_at_300_°C": {"log10_per_s_in_100_Pa_of_N2": {"ωB97M-V": -21.1, "PBE0-D3(BJ)": -20.3, "r²SCAN-D4": -19.8, "ωB97M(2)": -21.8, "CCSD(T)": -20.8}, "in_ωB97M-V": {"at_high_pressure": {"log10_per_s": -21.1, "Arrhenius_energy_kJ_per_mol": 386, "log10_of_the_prefactor_per_s": 14.2}, "log10_of_the_share_of_10_Pa_of_this_reactant_that_this_step_alone_would_split_at_equilibrium": -8.3}}}, {"reaction": "BH2N(CH3)2 → CH3NCH2 + BH3", "how": "an elimination", "products_less_the_molecule": {"enthalpy_at_298_K_kJ_per_mol": {"ωB97M-V": 260.4, "PBE0-D3(BJ)": 274.0, "r²SCAN-D4": 266.4, "ωB97M(2)": 261.7, "CCSD(T)": 254.9}, "agreement": "They agree on its sign, and span 19 kJ/mol, or 7% of ωB97M-V's.", "the_same_in_plane_waves": {"rev-vdW-DF2": 257.8, "r²SCAN+rVV10": 268.8, "optB88-vdW": 252.8, "RPBE": 229.6}, "PBE0-D3(BJ)_entropy_at_298_K_and_1_bar_J_per_mol_K": 159}, "saddle": "In 48 tries the learned potential found no saddle that joins these, which doesn't show that there is none. It has no rate."}], "these_channels_together": {"conditions": "10 Pa of the vapour in 100 Pa of N2. In ωB97M-V at 300 °C the fastest is BH2N(CH3)2 → BH2NCH3 + CH3, which has only a ceiling. It's for single molecules, with no oligomer counted.", "fastest_of_them_at_300_°C": "the same in every method", "log10_of_the_ceiling_on_the_forward_rate_per_s": {"100 °C": {"ωB97M-V": -32.0, "PBE0-D3(BJ)": -29.9, "r²SCAN-D4": -25.6, "ωB97M(2)": -33.4, "CCSD(T)": -32.6}, "200 °C": {"ωB97M-V": -21.0, "PBE0-D3(BJ)": -19.3, "r²SCAN-D4": -16.0, "ωB97M(2)": -22.1, "CCSD(T)": -21.4}, "300 °C": {"ωB97M-V": -13.8, "PBE0-D3(BJ)": -12.5, "r²SCAN-D4": -9.7, "ωB97M(2)": -14.7, "CCSD(T)": -14.2}, "400 °C": {"ωB97M-V": -8.8, "PBE0-D3(BJ)": -7.7, "r²SCAN-D4": -5.5, "ωB97M(2)": -9.6, "CCSD(T)": -9.1}}, "spread_across_methods_in_powers_of_ten": {"100 °C": 7.8, "200 °C": 6.1, "300 °C": 5.0, "400 °C": 4.1}, "°C_at_which_the_ceiling_on_the_forward_rate_reaches_0.01_per_s": {"ωB97M-V": 620, "PBE0-D3(BJ)": 585, "r²SCAN-D4": 525, "ωB97M(2)": 645, "CCSD(T)": 630}, "°C_at_which_BH2N(CH3)2 → BH2NCH3 + CH3_alone_would_split_1%_of_10_Pa_of_its_reactant_at_equilibrium": {"ωB97M-V": 795, "PBE0-D3(BJ)": 750, "r²SCAN-D4": 665, "ωB97M(2)": "over 800", "CCSD(T)": "over 800"}}, "species": [{"species": "BH2N(CH3)2", "spin_in_ωB97M-V": "singlet", "in_PBE0-D3(BJ)": {"bond_lengths_Å": {"B–H": [1.2], "B–N": [1.38], "C–N": [1.45], "C–H": [1.09]}, "dipole_moment_D": 1.97, "highest_filled_level_eV": -7.44, "orbital_gap_eV": 7.25, "zero_point_energy_kJ_per_mol": 275.4, "entropy_at_298_K_J_per_mol_K": 289, "atoms_Å": "B 0.000 0.000 0.000; H 0.949 0.180 -0.707; H -0.176 -1.032 0.580; N -0.924 1.019 0.152; C -2.103 0.909 0.980; H -2.137 -0.074 1.444; H -2.100 1.672 1.766; H -3.012 1.051 0.385; C -0.809 2.303 -0.501; H -1.674 2.491 -1.146; H -0.762 3.112 0.235; H 0.093 2.329 -1.109"}}, {"species": "BH2NCH3", "spin_in_ωB97M-V": "doublet", "in_PBE0-D3(BJ)": {"bond_lengths_Å": {"B–H": [1.2, 1.21], "B–N": [1.33], "C–N": [1.39], "C–H": [1.09, 1.1]}, "atoms_Å": "B 0.000 0.000 0.000; H -0.062 1.054 -0.589; H -0.917 -0.368 0.684; N 1.102 -0.737 -0.127; C 2.358 -1.215 -0.485; H 3.015 -1.337 0.382; H 2.299 -2.162 -1.031; H 2.839 -0.485 -1.154"}}, {"species": "CH3", "spin_in_ωB97M-V": "doublet", "in_PBE0-D3(BJ)": {"bond_lengths_Å": {"C–H": [1.08]}, "atoms_Å": "C 0.000 0.000 0.000; H 0.208 0.568 0.894; H -0.318 -1.029 0.076; H 0.110 0.460 -0.970"}}, {"species": "BH2N(CH2)(CH3)", "spin_in_ωB97M-V": "doublet", "in_PBE0-D3(BJ)": {"bond_lengths_Å": {"B–H": [1.19], "B–N": [1.41], "C–N": [1.37, 1.46], "C–H": [1.08, 1.09]}, "atoms_Å": "B 0.000 0.000 0.000; H 0.226 0.471 1.074; H -1.099 -0.286 -0.369; N 1.084 -0.228 -0.870; C 2.381 0.062 -0.552; H 2.592 0.487 0.415; H 3.161 -0.142 -1.270; C 0.884 -0.800 -2.194; H 1.238 -0.110 -2.963; H 1.438 -1.737 -2.290; H -0.174 -0.994 -2.348"}}, {"species": "H", "spin_in_ωB97M-V": "doublet"}, {"species": "BN(CH3)2", "spin_in_ωB97M-V": "singlet", "in_PBE0-D3(BJ)": {"bond_lengths_Å": {"B–N": [1.37], "C–N": [1.45], "C–H": [1.09]}, "atoms_Å": "B 0.000 0.000 0.000; N -0.656 1.110 -0.465; C -0.733 1.405 -1.880; H -1.775 1.432 -2.210; H -0.268 2.370 -2.098; H -0.210 0.632 -2.445; C -1.301 2.039 0.439; H -0.864 3.036 0.341; H -1.167 1.701 1.468; H -2.372 2.099 0.229"}}, {"species": "H2", "spin_in_ωB97M-V": "singlet", "in_PBE0-D3(BJ)": {"bond_lengths_Å": {"H–H": [0.74]}, "atoms_Å": "H 0.000 0.000 0.000; H -0.017 0.678 -0.309"}}, {"species": "BH3", "spin_in_ωB97M-V": "singlet", "in_PBE0-D3(BJ)": {"bond_lengths_Å": {"B–H": [1.19]}, "atoms_Å": "B 0.000 0.000 0.000; H 0.849 -0.327 -0.771; H -1.114 -0.405 -0.132; H 0.265 0.732 0.903"}}, {"species": "CH3NCH2", "spin_in_ωB97M-V": "singlet", "in_PBE0-D3(BJ)": {"bond_lengths_Å": {"C–H": [1.09, 1.1], "C–N": [1.26, 1.44]}, "atoms_Å": "C 0.000 0.000 0.000; H 0.490 0.944 -0.275; H -1.029 0.052 0.350; N 0.572 -1.117 -0.072; C 1.933 -1.149 -0.540; H 2.561 -1.608 0.227; H 1.991 -1.792 -1.421; H 2.336 -0.158 -0.790"}}], "relaxed_again_in_plane_waves": {"method": "From the same search, relaxed in rev-vdW-DF2 with the spin held, and with vibrations by finite differences. Its entropy is harmonic, at 1 bar, with softer modes raised to 50 cm⁻¹.", "species": [{"species": "BH2N(CH3)2", "in_rev-vdW-DF2": {"spin": "singlet", "entropy_at_298_K_J_per_mol_K": 291, "wavenumbers_cm⁻¹_(imaginary_as_negative)": "205 212 341 408 419 529 823 911 948 1037 1086 1089 1140 1205 1206 1393 1404 1432 1432 1444 1448 1508 2504 2582 2910 2916 2952 2957 3051 3052"}}]}, "notes_on_the_results": {"doubts": ["The total lacks BH2N(CH3)2 → CH3NCH2 + BH3, which has no rate but may be faster."]}, "run_times": ["search over shapes, conformers and spins, with the learned potential OrbMol-v2, 8 runs (2 to 12 atoms): 10 to 29 s each on 4 vCPUs (AMD EPYC, Intel Xeon).", "rev-vdW-DF2 relaxations and vibrations in plane waves, in the DFT code (12 atoms): 493 s on 8 vCPUs (AMD EPYC).", "single points in four functionals in plane waves, in the DFT code, 11 runs (1 to 12 atoms): 44 to 281 s each on 8 vCPUs (AMD EPYC).", "PBE0-D3(BJ) relaxations and vibrations, in the DFT code, 9 runs (1 to 12 atoms): 3 to 95 s each on 4 vCPUs (AMD EPYC).", "single points in four functionals, with PBE0's charges and bond orders, in the DFT code, 10 runs (1 to 12 atoms): 4 to 78 s each on 4 vCPUs (AMD EPYC).", "survey of the ways to fall apart, with the learned potential OrbMol-v2 (12 atoms): 30 s on 4 vCPUs (Intel Xeon).", "CCSD(T) in a triple-zeta basis, and MP2 in a quadruple-zeta one, in the DFT code, 6 runs (8 to 12 atoms): 12 to 76 s each on 8 vCPUs (AMD EPYC).", "CCSD(T) in a triple-zeta basis, and MP2 in a quadruple-zeta one, in the DFT code, 4 runs (1 to 4 atoms): 2 to 4 s each on 4 vCPUs (AMD EPYC).", "search for a saddle point, with the learned potential OrbMol-v2, 2 runs (12 atoms): 98 to 276 s each on 4 vCPUs (Intel Xeon).", "PBE0-D3(BJ) saddle search and vibrations, in the DFT code (12 atoms): 123 s on 4 vCPUs (AMD EPYC)."]}